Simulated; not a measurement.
{"formula": "Pt2PdGe", "space_group": "C2/m", "property": "relaxed structure and formation energy", "method": {"name": "r²SCAN", "program": "our DFT code", "known_error": "On alloys and other crystals with few anions or none in our tests, it missed measured formation enthalpies by 0.05 eV per atom and volumes by 1.5% on average. Its competing phases and elements may have used any of our builds. Put on one zero, their energies agreed within 0.13 meV per atom in nine of ten, but about one magnetic run in fifty ended in another state."}, "notes": ["A learned potential took the relaxation's first steps, and DFT finished it. No distortion of lower symmetry was looked for, except any that an order of spins or orbitals brings, so the crystal may be unstable against one.", "The values with spin–orbit coupling rest on a further run, with no atom moved. All the others leave it out. In our tests on six compounds, our DFT code and VASP differed by 0.01 eV per atom on average in the coupling's effect on the formation energy.", "The hull is built from a list of measured and predicted phases of these elements, in the same method. Most of those were relaxed by a learned potential and then loosely by DFT, which in a few left the potential's cell as it was.", "In our tests the cohesive energies of 22 transition metals missed by 0.4 eV per atom on average, and a compound carries its elements' errors in proportion.", "The states at the Fermi level are averaged over about 0.1 eV.", "A label such as Pt1 counts that element's sites, in the structure's order.", "The formation energy is relative to fcc Pt, fcc Pd (ferromagnetic in r²SCAN, unlike the real metal; the moments lower that metal by about 10 meV per Pd atom) and diamond Ge."], "values": {"formation_energy_eV_per_atom": -0.371, "energy_above_hull_meV_per_atom": 2, "cohesive_energy_eV_per_atom": 5.21, "band_gap_eV": 0.0, "states_at_fermi_level_per_eV_per_atom": 0.16, "unenhanced_sommerfeld_coefficient_mJ_per_K2_per_mol_of_atoms": 0.37, "density_g_per_cm3": 15.52, "volume_Å3_per_atom": 15.22, "magnetic_order": "none", "formation_energy_with_spin_orbit_eV_per_atom": -0.344, "band_gap_with_spin_orbit_eV": 0.0, "states_at_fermi_level_with_spin_orbit_per_eV_per_atom": 0.15, "dimensions_of_bonding": 3, "is_polar": false, "nearest_neighbours_Å": {"Pd–Ge": 2.44, "Pt–Ge": 2.49}, "neighbours": {"Pt1": "4 Ge (2 at 2.49 and 2 at 3.14 Å), 5 Pt (2 at 2.79, 2 at 2.83 and 1 at 3.13 Å) and 4 Pd (2 at 2.83 and 2 at 2.88 Å)", "Pt2": "4 Ge (2 at 2.53 and 2 at 3.02 Å), 4 Pt (2 at 2.79 and 2 at 2.83 Å) and 4 Pd (2 at 2.81 and 2 at 2.88 Å) [distorted cuboctahedron]", "Pd": "4 Ge (2 at 2.44 to 2.63 and 2 at 3.04 to 3.15 Å), 8 Pt (2 at 2.81, 2 at 2.83 and 4 at 2.88 Å) and 1 Pd at 3.02 Å", "Ge": "4 Pd (2 at 2.44 to 2.63 and 2 at 3.04 to 3.15 Å) and 8 Pt (4 at 2.49 to 2.53 and 4 at 3.02 to 3.14 Å)"}, "shortest_distances_of_other_pairs_Å": {"Ge–Ge": 3.51}, "lowest_mixture_of_other_formulas": [{"formula": "PdPtGe", "space_group": "P-62m", "share_of_atoms": 0.75, "formation_energy_eV_per_atom": -0.497, "structure_is_from": "Alexandria"}, {"formula": "Pt", "share_of_atoms": 0.25}], "energy_above_that_mixture_meV_per_atom": 2}, "structure": {"cell": {"a": 7.792, "b": 7.913, "c": 5.469, "beta": 133.75}, "sites": [["Pt", "4g", 0, 0.1981, 0], ["Pt", "4h", 0, 0.2689, 0.5], ["Pd", "4i", 0.2813, 0, 0.9444], ["Ge", "4i", 0.2683, 0, 0.4864]], "relaxed_in": "r²SCAN", "before_relaxation": {"source": "a calculated one, made by putting other elements into a structure from the Materials Project or the Crystallography Open Database and relaxing it with the learned potential PET-OMat", "space_group": "C2/m", "cell": {"a": 7.79, "b": 8.002, "c": 5.532, "beta": 133.75}, "sites": [["Pt", "4g", 0, 0.1993, 0], ["Pt", "4h", 0, 0.2674, 0.5], ["Pd", "4i", 0.2835, 0, 0.9496], ["Ge", "4i", 0.2641, 0, 0.4864]]}}, "notes_on_the_results": {"notes": ["Another structure of this formula, one built by analogy with a form of Pt₂NiGe, in space group Fmmm, lies 7 meV per atom above the crystal.", "No lower state came from starting with parallel spins.", "It has no gap, as the valence and conduction bands overlap, by at least 0.46 eV.", "With spin–orbit coupling it has no gap, as the valence and conduction bands overlap by at least 0.38 eV. Without it there is none, as they overlap by at least 0.46 eV. The two overlaps come from different k-points, so a change in them needn't all be the coupling's."]}, "run_times": {"relaxation_and_ground_state": ["The learned potential PET-MAD, first guess at the structure, which DFT may not use (8 atoms): 16 s on 4 vCPUs (AMD EPYC).", "Our DFT code, r²SCAN single point, 4 runs (8 atoms): from 12 s (75 k-points, spin-polarised) to 26 s (300 k-points, spin-polarised, light settings) on 4 vCPUs (AMD EPYC), summing to 72 s.", "Our DFT code, r²SCAN single point (8 atoms, 9×9×9 k-mesh): 11 s on 16 vCPUs (AMD EPYC).", "Our DFT code, r²SCAN relaxation (8 atoms, 300 k-points, 6 steps): 12 s on 16 vCPUs (AMD EPYC).", "Our DFT code, r²SCAN single point with band energies, 2 runs (8 atoms, 7×7×7 k-mesh): 13 s (bands at 476 k-points) and 28 s (bands at 1,652 k-points) on 16 vCPUs (AMD EPYC).", "Our DFT code, r²SCAN single point with band energies (8 atoms, 7×7×7 k-mesh, bands at 29 k-points): 20 s on 4 vCPUs (AMD EPYC).", "Our DFT code, r²SCAN single point with density of states (8 atoms, 180 k-points, 1,440-point k-mesh for the density of states): 13 s on 16 vCPUs (AMD EPYC).", "Our DFT code, r²SCAN+SOC single point with density of states (8 atoms, 180 k-points, 1,440-point k-mesh for the density of states): 41 s on 16 vCPUs (AMD EPYC).", "Our DFT code, r²SCAN+SOC single point with band energies (8 atoms, 180 k-points, bands at 12 k-points): 15 s on 16 vCPUs (AMD EPYC).", "Together these used 43 vCPU-minutes."]}}